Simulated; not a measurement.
{"molecule": "IrF4", "what": "The cross section and rate for the ionisation of iridium tetrafluoride by electrons, with its polarisability, in the gas", "formula": "F4Ir", "about": "Each species is calculated as one molecule in vacuum, in its lowest form found. Molecules are chosen to fill series, and some have never been made.", "series": ["The ions of MF4, in the gas", "The ions of IrF3X, in the gas", "The ions of IrX4, in the gas", "The ions of IrH₄₋ₙFₙ, in the gas", "The ions of IrFₙ, in the gas", "The ions of IrF₄₋ₙClₙ, in the gas"], "method": {"structure": "The lowest form found of the neutral, a quartet, from starts that the learned potential OrbMol-v2 proposed. It was relaxed in ωB97X-D3(BJ), in PySCF.", "cross_section": "The binary-encounter-Bethe (BEB) model of Kim and Rudd (Phys. Rev. A 50, 3954), a formula with no fitted constant, on the binding and kinetic energies of Hartree–Fock orbitals from PySCF 2.15.1. Those are in def2-TZVP. The level with the largest share (99%) of the orbital that ωB97X-D3(BJ)'s ion lacks is moved to ωB97M-V's vertical ionisation energy, as is any that lies above that, and the others keep Hartree–Fock's energies, which are often too deep. The rates depend strongly on those levels, so they're rougher than the peak. It's the total over all the ions that a collision gives, but leaves out excitation followed by autoionisation. Orbitals of like energies are listed together. Atoms beyond Ne have that basis uncontracted, and SBKJC core potentials, after Huo and Kim (Chem. Phys. Lett. 319, 576). Ionisation from those cores is left out.", "on_G₀W₀'s_levels": "The same sum, on ωB97X-D3(BJ)'s orbitals in that basis, with their binding energies from PySCF's G₀W₀ (density-fitted, by analytic continuation), and with no level moved. Each estimates a band of the photoelectron spectrum, without spin–orbit coupling, though beyond about 20 eV a real band often breaks up into satellites. Levels that DFT puts deeper than 40 eV only keep DFT's energies, and are marked so. A level's make-up is Löwdin's, in the free atoms' orbitals. Each spin has levels of its own, which only roughly stand for the ion's multiplets.", "dipole_and_polarisability": "ωB97M-V without its VV10 term, in PySCF, with all electrons in x2c-TZVPPall and diffuse functions. The polarisability is the electronic part alone, from the dipole in small static fields."}, "checks_against_measurements": ["On 1 measured peak cross section of a transition metal's compound, BEB on Hartree–Fock's levels is off by 0.30 Å² (2.0%), but that is too few to judge. BEB on G₀W₀'s levels is off by 9.7%.", "The rates, and the cross sections away from the peak, aren't checked.", "On 23 measured first photoelectron bands of transition metals' compounds (mostly closed shells), G₀W₀ is off by a mean of 0.25 eV (2.6%) and at most 0.7 eV, which passes the limit of 5% that was set beforehand. Their deeper levels aren't checked.", "On 16 measured polarisabilities (of hydrides, halides, three metallocenes and OsO4), ωB97M-V is off by a mean of 0.31 Å³ (3.6%), which passes the limit of 6% that was set beforehand, as do its trends. It had no case like this one, so this counts as unchecked."], "vertical_ionisation_energy_eV": {"ωB97M-V": 12.65, "PBE0-D3(BJ)": 12.33, "r²SCAN-D4": 12.05, "B2GP-PLYP-D3(BJ)": 12.35, "CCSD(T)": 12.54}, "Hartree–Fock_orbitals_[binding_eV,kinetic_eV,electrons]": [[15.0, 57.4, 1, "moved to the ionisation energy"], [16.2, 91.2, 1], [16.5, 60.4, 1], [16.6, 89.7, 2], [17.2, 86.6, 2], [17.9, 86.9, 4], [18.0, 77.1, 1], [18.2, 92.1, 1], [18.6, 74.7, 2], [18.9, 84.6, 3], [19.4, 83.4, 3], [20.3, 69.7, 1], [21.7, 77.3, 2], [22.0, 75.2, 1], [22.1, 67.2, 2], [22.5, 76.1, 1], [23.6, 64.6, 1], [43.2, 107.3, 5], [44.1, 102.7, 3], [70.8, 61.3, 3], [76.9, 60.8, 3], [119.5, 46.7, 1], [124.0, 45.9, 1], [716.4, 1013.4, 8]], "BEB_cross_section_Å²": {"15 eV": 0.0624, "20 eV": 0.575, "30 eV": 2.83, "50 eV": 5.51, "70 eV": 6.72, "100 eV": 7.38, "200 eV": 6.99, "500 eV": 4.73, "1000 eV": 3.04}, "its_peak": {"eV": 122, "Å²": 7.47}, "BEB_rate_coefficient_for_Maxwellian_electrons_m³_per_s": {"kT = 2 eV": {"value": 1.3e-17, "with_the_methods'_highest_and_lowest_ionisation_energies": [1.3e-17, 1.6e-17]}, "kT = 3 eV": {"value": 2.2e-16, "with_the_methods'_highest_and_lowest_ionisation_energies": [2.2e-16, 2.5e-16]}, "kT = 5 eV": {"value": 2.9e-15, "with_the_methods'_highest_and_lowest_ionisation_energies": [2.9e-15, 3e-15]}, "kT = 10 eV": {"value": 2.7e-14, "with_the_methods'_highest_and_lowest_ionisation_energies": [2.7e-14, 2.7e-14]}}, "on_G₀W₀'s_levels": {"G₀W₀_levels_[binding_eV,kinetic_eV,electrons,make-up]": [[12.4, 53.8, 1, "71% Ir 5d, 20% Ir 6s"], [12.7, 90.7, 1, "53% F 2p, 46% Ir 5d"], [13.1, 88.3, 2, "50% F 2p, 49% Ir 5d"], [13.5, 56.0, 1, "69% Ir 5d"], [14.6, 92.9, 1, "100% F 2p"], [14.9, 86.1, 1, "100% F 2p"], [15.4, 89.9, 3, "99% F 2p"], [15.6, 78.1, 1, "98% F 2p"], [16.0, 90.2, 3, "99% F 2p"], [16.4, 72.0, 2, "74% F 2p, 26% Ir 5d"], [16.5, 85.0, 3, "98% F 2p"], [16.7, 85.2, 2, "98% F 2p"], [18.0, 67.2, 3, "56% F 2p, 44% Ir 5d"], [18.6, 78.8, 1, "76% F 2p"], [19.1, 78.6, 2, "68% F 2p, 22% Ir 5d"], [19.3, 63.3, 1, "53% Ir 5d, 47% F 2p"], [19.7, 78.6, 1, "62% F 2p, 30% Ir 5d"], [37.1, 107.8, 6, "94% F 2s"], [37.9, 104.3, 2, "86% F 2s"], [64.0, 61.2, 3, "99% Ir 5p", "DFT's"], [66.3, 61.0, 3, "99% Ir 5p", "DFT's"], [108.6, 47.0, 2, "99% Ir 5s", "DFT's"], [675.0, 1012.9, 8, "100% F 1s", "DFT's"]], "BEB_cross_section_Å²": {"15 eV": 0.226, "20 eV": 1.62, "30 eV": 4.6, "50 eV": 7.69, "70 eV": 8.96, "100 eV": 9.55, "200 eV": 8.72, "500 eV": 5.76, "1000 eV": 3.67}, "its_peak": {"eV": 110, "Å²": 9.57}, "BEB_rate_coefficient_for_Maxwellian_electrons_m³_per_s": {"kT = 2 eV": 4.1e-17, "kT = 3 eV": 5.8e-16, "kT = 5 eV": 5.9e-15, "kT = 10 eV": 4.4e-14}, "agreement": "Its first level, at 12.36 eV, is 3% below ωB97M-V's vertical ionisation energy without its spin–orbit shift. Its peak is 28% above that on Hartree–Fock's levels, and its rate at kT = 3 eV is 159% above theirs."}, "in_ωB97M-V": {"dipole_moment_D": 0.0, "mean_polarisability_Å³": 6.23}, "atoms_in_ωB97X-D3(BJ)_Å": "Ir 0.000 0.000 0.000; F -1.677 0.689 0.286; F 0.127 -0.431 1.780; F -0.127 0.430 -1.780; F 1.677 -0.690 -0.286", "run_times": ["ωB97X-D3(BJ) relaxations of a neutral species, with its vibrations, and its single points in four functionals and with spin–orbit coupling, and its ions at that structure, its Hartree–Fock orbitals and its dipole in small fields, in PySCF (5 atoms): 1,038 s on 4 vCPUs (AMD EPYC).", "ωB97X-D3(BJ) single points of a neutral and its cation, with the neutral's Hartree–Fock orbitals and G0W0 levels, in PySCF (5 atoms): 34 s on 4 vCPUs (AMD EPYC)."]}